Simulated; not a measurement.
{"formula": "Na3RhCl6", "space_group": "P-31c", "property": "spin–orbit splittings at the band edges", "method": {"name": "r²SCAN with spin–orbit coupling", "program": "dft", "known_error": "In our tests on 11 semiconductors with no atom heavier than tellurium, r²SCAN's split-off energies were typically 5% under the measured ones (in Carrier and Wei, arXiv:cond-mat/0403409), while its gaps are usually too narrow, and its spin splittings have had only one test against measurement (Sakano et al., arXiv:1205.3005)."}, "notes": ["The bands, and so the gap, were made self-consistent with spin–orbit coupling, with no atom moved.", "The crystal has an inversion, which with time reversal keeps every level twofold, so no band's spins are split.", "Coordinates of k are in the reciprocal axes of the conventional cell.", "The remaining notes are on the crystal's structure and ground state.", "In our tests on compounds of Rh, Ir, Pd, Pt or Au with oxygen or a halogen, the gap in r²SCAN was typically 30 to 50% narrower than HSE06's, which may itself be too wide."], "structure": {"cell": {"a": 6.807, "c": 11.957}, "sites": [["Na", "2a", 0, 0, 0.25], ["Na", "4f", "1/3", "2/3", 0.5414], ["Rh", "2c", "1/3", "2/3", 0.25], ["Cl", "12i", 0.0573, 0.3801, 0.1343]], "relaxed_in": "r²SCAN", "starting_structure": "a calculated one from the Open Quantum Materials Database"}, "values": {"r²SCAN_gap_without_the_coupling_eV": 2.23, "r²SCAN_gap_with_the_coupling_eV": 2.19, "valence_top_at": "near k = (0.46, −0.21, 0.25)", "conduction_bottom_at": "near k = (0.67, −0.33, 0.33)", "valence_spin_splitting_meV": 0, "valence_spin_splitting_coefficient_α_eV_Å": 0, "conduction_spin_splitting_meV": 0, "conduction_spin_splitting_coefficient_α_eV_Å": 0}, "ground_state": {"method": "r²SCAN", "program": "dft", "energy_above_hull_meV_per_atom": 11, "magnetic_order": "none"}, "notes_on_the_results": {"notes": ["Without the coupling, neither edge is a threefold level that lies clear of the other bands, so no split-off energy is given."]}, "run_times": {"this_property": ["r²SCAN+SOC single point with band energies (20 atoms, 32 k-points, with a search for the band edges over many further k-points): 24 s on 16 vCPUs (AMD EPYC)."]}}